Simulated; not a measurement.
{"material": "amorphous SiO₂/largely crystalline HfO₂ with an oxide layer of 50% Be and 50% Ti", "family": "dipole layers between amorphous silica and largely crystalline hafnia", "design": {"dopant": "Ti", "codopant": "Be", "share": 50}, "added_cations_1e14_per_cm2": {"Be": 3.63, "Ti": 3.63}, "method": "Learned potentials made this structure. NEP89 quenched the two films, and PET-MAD relaxed them, and then, with every mass set to 25 u, melted the middle of the stack at 5000 K, held it at 3200 K for 4.5 ps, cooled it to 1400 K in 9 ps and then to 100 K, and relaxed it. r²SCAN at 500 eV (PAW, Γ point, dipole correction) then relaxed it for up to 12 steps, towards 0.12 eV/Å. Atoms tagged 0 stayed where the potentials put them, and those tagged 2 moved as one body. The undoped stacks' and crystalline oxides' values were calculated beforehand in the DFT code, with the same PAW files. A threshold shift is the vacuum step of a blank, which is the same stack with a layer of HfO₂, less this stack's.", "check_against_measurements": "This method missed its check: for six elements, differences between mean shifts were 0.32 V off, where 0.25 was allowed and predicting no change gives 0.44. That supports a large change's direction, and not its size. The other quantities are unchecked. No measured shift was compared for Be. Measured with Ti alone, in other stacks: about +0.25 V for 1 nm of its oxide (Maeng et al., Applied Physics Letters 96, 082905, 2010).", "limits": "There is no silicon channel, gate metal or fixed charge, and the layer was put at the interface by hand. The potentials have no explicit long-range electrostatics. PET-MAD's energies favour large dipoles more than r²SCAN's do, so it probably exaggerates differences between layers. The slab's free faces can set its gap. The melt's height is fixed by an assumed volume for each oxide, which the added thickness mostly repeats.", "note": "This is one small glass. Its step scatters from glass to glass by 0.6 to 1.2 V, depending on the layer, so only the mean of many is a prediction. A state's shares are as the DFT code divides it among the atoms, and another division would give other shares.", "zero_of_the_shifts": "The blank only adds HfO₂ to HfO₂, which should shift nothing, yet its vacuum step lies 0.26 ± 0.05 V from that of the stack with no layer, for an unknown cause. So the zero of these shifts is unsure by about that much, and those from the blank were mostly more negative than the measured ones.", "threshold_shift_of_all_cells_V": {"mean": 0.081, "standard_error": 0.068, "cells": 128, "mean_from_the_stack_with_no_layer": 0.345}, "r2SCAN": {"vacuum_step_hafnia_less_silica_eV": -1.968, "slab_gap_eV": 3.585, "highest_filled_state_shares": {"Si": 0.02, "O": 0.95, "Hf": 0.0, "Be": 0.01, "Ti": 0.01}, "lowest_empty_state_shares": {"Si": 0.01, "O": 0.2, "Hf": 0.02, "Be": 0.0, "Ti": 0.76}, "threshold_shift_V": 0.102, "largest_force_left_eV_per_angstrom": 0.071, "dopants": {"Be": {"effective_coordination_number": 2.92, "oxygen_bond_angstrom": 1.547, "share_of_its_oxygens_on_Si": 0.56, "share_of_its_oxygens_on_Hf": 0.33}, "Ti": {"effective_coordination_number": 3.98, "oxygen_bond_angstrom": 1.858, "share_of_its_oxygens_on_Si": 0.53, "share_of_its_oxygens_on_Hf": 0.35}}, "Si_O_Si_bridges": 39, "oxygens_on_one_Si": 18, "O_O_bonds": 0}, "structure_from_the_learned_potentials": {"cell_angstrom": [10.5, 10.5, 28.0], "elements": "Si O O O O Si O Si O O O O O O O O Si O O O O Si Si O Si Si Si Si O O O O O O O O O Si O O O Si Si O O O Si O Si Si Si Si O O Si O O O O O O O Si Si O O Si Si O Si O O O O O O O Hf O O O O O O Hf Hf Hf Hf Hf Hf Hf O O Hf Hf Hf Hf Hf Hf Hf Hf Hf Hf O O O O O Hf O O O Hf O O Hf O O O O O O O O O O O O O Hf O O Hf O O O O O Hf O O O O O O O O Be Ti O O Be O Ti Ti O O O O Be O O Ti Be", "tags": "00000110011001011111111110001000100000011011111001110100100101001111111022111212111212111222212111111221221221112122111222122212221122221112211211111111111111111111", "positions_angstrom": [[9.438, 1.567, 7.204], [3.667, 6.087, 7.363], [10.252, 8.343, 5.583], [7.912, 2.169, 7.356], [0.241, 3.894, 8.485], [9.497, 9.453, 11.608], [2.402, 1.466, 15.886], [0.986, 3.529, 7.111], [6.335, 0.138, 7.118], [5.29, 8.302, 11.294], [4.175, 0.372, 10.453], [3.45, 8.221, 8.886], [4.907, 9.695, 5.226], [1.342, 2.137, 10.523], [9.073, 8.654, 8.082], [1.24, 6.159, 10.029], [2.042, 6.567, 11.414], [6.173, 1.57, 11.636], [10.386, 4.264, 10.956], [9.28, 6.757, 15.086], [9.863, 8.71, 12.987], [6.137, 7.142, 10.539], [7.302, 0.892, 12.554], [8.075, 10.222, 11.747], [0.039, 5.153, 9.549], [6.342, 1.71, 7.473], [2.511, 9.424, 8.296], [1.383, 8.343, 5.787], [9.277, 2.081, 15.408], [2.467, 2.821, 7.234], [5.47, 8.047, 7.167], [5.261, 2.635, 6.657], [4.36, 5.694, 16.031], [9.355, 0.16, 6.423], [1.267, 4.969, 6.437], [10.402, 2.577, 6.348], [9.43, 6.233, 8.823], [3.481, 10.419, 5.638], [10.253, 1.352, 8.598], [1.759, 10.286, 9.384], [5.268, 6.433, 9.349], [2.72, 5.62, 6.117], [3.791, 4.176, 11.766], [6.761, 6.099, 11.555], [5.91, 1.844, 9.029], [6.558, 0.102, 13.771], [0.903, 3.17, 11.69], [7.583, 8.795, 5.838], [6.082, 9.27, 6.303], [5.104, 1.696, 10.418], [1.531, 0.118, 15.955], [8.856, 7.671, 9.304], [2.229, 6.995, 5.353], [10.427, 0.15, 11.089], [9.071, 9.065, 6.494], [2.196, 9.582, 5.068], [0.167, 2.506, 12.97], [1.453, 8.596, 7.393], [3.56, 4.339, 5.45], [7.313, 7.814, 9.666], [3.37, 10.364, 7.278], [9.657, 8.23, 10.574], [4.518, 7.212, 8.175], [3.714, 2.834, 6.137], [8.132, 2.181, 13.118], [5.835, 8.286, 15.286], [9.41, 2.774, 13.97], [3.652, 4.28, 15.746], [2.349, 3.641, 12.288], [0.652, 0.858, 9.85], [4.327, 3.12, 10.666], [3.457, 1.497, 5.207], [0.238, 9.731, 20.906], [3.742, 1.957, 21.114], [0.228, 5.919, 17.149], [0.842, 9.948, 14.707], [4.13, 1.028, 18.122], [7.241, 0.484, 22.494], [5.482, 3.338, 19.241], [7.237, 9.73, 20.907], [5.503, 5.874, 18.72], [3.886, 7.844, 17.601], [2.074, 3.394, 19.35], [5.489, 6.891, 22.925], [7.217, 4.522, 18.692], [3.74, 0.483, 22.493], [9.068, 2.036, 17.405], [7.381, 9.715, 18.813], [1.839, 7.404, 17.243], [1.989, 8.322, 21.39], [8.99, 3.075, 21.41], [8.988, 4.449, 22.879], [1.99, 1.634, 22.93], [8.971, 7.006, 17.409], [5.489, 8.321, 21.39], [0.225, 9.818, 18.75], [2.067, 1.992, 17.84], [5.424, 1.908, 16.893], [5.6, 7.028, 16.886], [3.875, 4.73, 18.929], [3.582, 9.641, 18.709], [7.238, 5.741, 22.504], [3.738, 5.742, 22.504], [5.497, 9.053, 19.253], [8.988, 6.89, 22.925], [5.488, 9.696, 22.857], [7.288, 8.373, 17.296], [1.987, 4.449, 22.879], [5.49, 3.073, 21.411], [10.489, 8.468, 17.143], [2.212, 4.534, 15.065], [1.882, 0.501, 19.157], [0.239, 5.74, 22.503], [5.018, 4.387, 12.861], [3.737, 4.481, 20.925], [0.24, 0.484, 22.493], [6.959, 0.484, 17.235], [9.028, 0.523, 18.812], [2.349, 9.532, 16.873], [0.238, 4.482, 20.923], [5.489, 4.449, 22.878], [7.24, 4.483, 20.924], [1.842, 8.44, 19.208], [0.239, 1.959, 21.114], [8.992, 9.694, 22.858], [1.988, 6.89, 22.923], [0.379, 0.649, 17.099], [3.739, 7.205, 21.108], [0.238, 7.204, 21.106], [8.989, 8.32, 21.39], [8.975, 5.753, 18.973], [8.95, 3.276, 19.178], [1.991, 3.073, 21.41], [8.99, 1.633, 22.932], [7.239, 7.204, 21.107], [7.241, 1.959, 21.116], [3.566, 3.508, 17.226], [7.346, 5.785, 16.969], [0.306, 4.681, 18.774], [5.492, 1.634, 22.932], [1.99, 9.696, 22.858], [2.207, 5.81, 18.572], [9.002, 8.471, 19.235], [3.734, 9.73, 20.905], [5.126, 0.465, 15.572], [1.18, 6.089, 12.775], [3.958, 10.072, 13.124], [8.426, 5.466, 14.574], [10.047, 8.615, 14.745], [4.895, 3.292, 15.216], [2.407, 8.129, 11.53], [6.341, 5.341, 12.715], [9.569, 4.419, 14.264], [0.81, 5.69, 14.498], [6.799, 9.737, 15.595], [6.987, 5.026, 14.105], [1.418, 7.231, 15.201], [3.436, 5.699, 11.332], [0.339, 3.142, 17.494], [5.766, 4.078, 14.211], [8.594, 9.533, 15.253], [7.206, 3.035, 17.233], [3.843, 9.357, 11.528], [4.984, 0.12, 14.062]]}, "structure_after_r2SCAN": {"cell_angstrom": [10.5, 10.5, 28.0], "elements": "Si O O O O Si O Si O O O O O O O O Si O O O O Si Si O Si Si Si Si O O O O O O O O O Si O O O Si Si O O O Si O Si Si Si Si O O Si O O O O O O O Si Si O O Si Si O Si O O O O O O O Hf O O O O O O Hf Hf Hf Hf Hf Hf Hf O O Hf Hf Hf Hf Hf Hf Hf Hf Hf Hf O O O O O Hf O O O Hf O O Hf O O O O O O O O O O O O O Hf O O Hf O O O O O Hf O O O O O O O O Be Ti O O Be O Ti Ti O O O O Be O O Ti Be", "tags": "00000110011001011111111110001000100000011011111001110100100101001111111022111212111212111222212111111221221221112122111222122212221122221112211211111111111111111111", "positions_angstrom": [[9.438, 1.567, 7.204], [3.667, 6.087, 7.363], [10.252, 8.343, 5.583], [7.912, 2.169, 7.356], [0.241, 3.894, 8.485], [9.394, 9.474, 11.583], [2.126, 1.551, 15.829], [0.986, 3.529, 7.111], [6.335, 0.138, 7.118], [5.264, 8.32, 11.264], [4.134, 0.38, 10.337], [3.45, 8.221, 8.886], [4.907, 9.695, 5.226], [1.294, 2.122, 10.547], [9.073, 8.654, 8.082], [1.231, 6.156, 9.968], [2.007, 6.597, 11.343], [6.043, 1.618, 11.62], [10.349, 4.278, 10.945], [9.001, 6.804, 15.086], [9.618, 8.714, 12.987], [6.121, 7.15, 10.535], [7.202, 0.926, 12.486], [7.983, 10.281, 11.65], [0.02, 5.15, 9.532], [6.342, 1.71, 7.473], [2.511, 9.424, 8.296], [1.383, 8.343, 5.787], [9.073, 2.22, 15.359], [2.467, 2.821, 7.234], [5.47, 8.047, 7.167], [5.261, 2.635, 6.657], [4.084, 5.793, 15.994], [9.355, 0.16, 6.423], [1.267, 4.969, 6.437], [10.402, 2.577, 6.348], [9.43, 6.233, 8.823], [3.481, 10.419, 5.638], [10.253, 1.352, 8.598], [1.73, 10.267, 9.39], [5.265, 6.43, 9.348], [2.72, 5.62, 6.117], [3.717, 4.181, 11.683], [6.731, 6.111, 11.564], [5.918, 1.865, 9.022], [6.446, 0.145, 13.704], [0.85, 3.179, 11.683], [7.583, 8.795, 5.838], [6.082, 9.27, 6.303], [5.033, 1.721, 10.354], [1.261, 0.201, 15.895], [8.846, 7.666, 9.296], [2.229, 6.995, 5.353], [10.386, 0.14, 11.111], [9.071, 9.065, 6.494], [2.196, 9.582, 5.068], [0.104, 2.568, 12.987], [1.453, 8.596, 7.393], [3.56, 4.339, 5.45], [7.305, 7.812, 9.668], [3.37, 10.364, 7.278], [9.631, 8.244, 10.569], [4.518, 7.212, 8.175], [3.714, 2.834, 6.137], [8.067, 2.206, 13.01], [5.531, 8.407, 15.277], [9.287, 2.85, 13.898], [3.403, 4.369, 15.705], [2.296, 3.661, 12.269], [0.621, 0.838, 9.864], [4.221, 3.133, 10.562], [3.457, 1.497, 5.207], [-0.061, 9.791, 20.854], [3.443, 2.017, 21.062], [-0.048, 6.009, 17.151], [0.568, 10.022, 14.658], [3.837, 1.074, 18.03], [6.942, 0.545, 22.443], [5.188, 3.4, 19.189], [6.938, 9.791, 20.856], [5.212, 5.949, 18.691], [3.589, 7.913, 17.564], [1.793, 3.457, 19.301], [5.19, 6.952, 22.874], [6.926, 4.584, 18.639], [3.441, 0.543, 22.442], [8.812, 2.121, 17.354], [7.091, 9.775, 18.763], [1.554, 7.47, 17.191], [1.69, 8.382, 21.339], [8.691, 3.135, 21.358], [8.689, 4.509, 22.828], [1.692, 1.695, 22.878], [8.681, 7.063, 17.363], [5.19, 8.382, 21.338], [-0.066, 9.884, 18.692], [1.794, 2.055, 17.795], [5.143, 1.983, 16.823], [5.316, 7.129, 16.865], [3.592, 4.804, 18.885], [3.288, 9.709, 18.658], [6.94, 5.801, 22.453], [3.44, 5.802, 22.452], [5.203, 9.102, 19.2], [8.69, 6.951, 22.874], [5.189, 9.756, 22.806], [7.012, 8.433, 17.266], [1.688, 4.509, 22.827], [5.191, 3.134, 21.359], [10.201, 8.541, 17.082], [1.967, 4.613, 15.01], [1.592, 0.571, 19.118], [-0.06, 5.801, 22.452], [4.946, 4.356, 12.77], [3.438, 4.542, 20.873], [-0.059, 0.545, 22.442], [6.628, 0.528, 17.194], [8.734, 0.585, 18.727], [2.062, 9.606, 16.822], [-0.061, 4.543, 20.872], [5.19, 4.51, 22.827], [6.941, 4.544, 20.872], [1.537, 8.504, 19.15], [-0.06, 2.02, 21.063], [8.693, 9.754, 22.807], [1.689, 6.951, 22.872], [0.111, 0.725, 17.046], [3.44, 7.265, 21.057], [-0.061, 7.265, 21.055], [8.69, 8.38, 21.339], [8.677, 5.81, 18.932], [8.66, 3.332, 19.131], [1.692, 3.134, 21.358], [8.691, 1.694, 22.88], [6.94, 7.264, 21.056], [6.942, 2.019, 21.064], [3.288, 3.589, 17.172], [7.041, 5.857, 16.95], [0.028, 4.757, 18.736], [5.193, 1.694, 22.881], [1.691, 9.756, 22.807], [1.934, 5.882, 18.536], [8.72, 8.54, 19.192], [3.436, 9.79, 20.854], [4.923, 0.63, 15.418], [1.102, 6.144, 12.687], [3.852, 10.138, 12.996], [8.245, 5.521, 14.511], [9.812, 8.648, 14.748], [4.65, 3.407, 15.174], [2.362, 8.154, 11.46], [6.259, 5.292, 12.659], [9.414, 4.513, 14.133], [0.62, 5.751, 14.364], [6.563, 9.82, 15.558], [6.822, 5.034, 14.094], [1.116, 7.302, 15.149], [3.39, 5.719, 11.291], [0.063, 3.224, 17.458], [5.574, 4.134, 14.181], [8.355, 9.575, 15.275], [6.931, 3.089, 17.18], [3.8, 9.376, 11.426], [4.862, 0.215, 13.928]]}, "run_times": ["melt and quench of 2 cells with the learned potential PET-MAD, 64 runs (164 atoms): 2,217 to 6,527 s each on 4 vCPUs (AMD EPYC, Intel Xeon).", "r²SCAN relaxation, 128 runs (164 atoms): 104 to 839 s each on 16 vCPUs (AMD EPYC, Intel Xeon).", "HSE06 single point, 4 runs (164 atoms): 380 to 562 s each on 16 vCPUs (AMD EPYC)."]}